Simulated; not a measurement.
{"formula": "RhGe13Si17P", "space_group": "Pm", "property": "Bader charges", "method": {"name": "r²SCAN, with Bader's analysis of the density", "program": "our DFT code", "known_error": "In our tests on over 100 crystals, our DFT code's and VASP's mean charges of an element differed by 0.01 e in the median, and by about 0.3 e at most, in perchlorates, where our DFT code's match a calculation with all the electrons."}, "notes": ["Sites are numbered by element in the order of the structure's list, and are given only where an element's atoms differ by 0.05 e or more.", "A Bader charge is not an oxidation state: in a salt it's usually smaller, and in an alloy it also counts how the atoms share the space.", "Our own script averages the atoms' charges, and gives any maximum of the density on a bond between two like atoms of a non-metal or metalloid to those atoms.", "Electrons between the atoms, as in an electride, count as an atom's unless the density has a maximum there."], "values": {"mean_charges_e": {"Rh": -0.86, "Ge": -0.19, "Si": 0.23, "P": -0.65}, "charges_of_unlike_sites_e": {"Ge1": -0.27, "Ge2": -0.34, "Ge3": -0.18, "Ge4": -0.18, "Ge5": -0.09, "Ge6": -0.18, "Ge7": -0.12, "Ge8": -0.1, "Ge9": -0.1, "Ge10": -0.09, "Ge11": -0.27, "Ge12": -0.27, "Ge13": -0.27, "Si1": 0.08, "Si2": 0.26, "Si3": 0.18, "Si4": 0.27, "Si5": 0.72, "Si6": 0.26, "Si7": 0.56, "Si8": 0.02, "Si9": 0.1, "Si10": 0.09, "Si11": 0.1, "Si12": 0.08, "Si13": 0.51, "Si14": 0.11, "Si15": 0.27, "Si16": 0.25, "Si17": 0.1}, "mean_basin_volumes_Å3": {"Rh": 23.0, "Ge": 22.7, "Si": 19.5, "P": 20.8}}, "structure": {"cell": {"a": 5.528, "b": 3.922, "c": 30.869, "beta": 90.03}, "sites": [["Rh", "1a", -0.0056, 0, 0.0004], ["Ge", "1a", 0.0384, 0, 0.6248], ["Ge", "1a", 0.0408, 0, 0.8806], ["Ge", "1a", 0.0502, 0, 0.1184], ["Ge", "1a", 0.2876, 0, 0.4353], ["Ge", "1a", 0.2886, 0, 0.6905], ["Ge", "1b", 0.5373, 0.5, 0.1841], ["Ge", "1b", 0.5317, 0.5, 0.9408], ["Ge", "1b", 0.5493, 0.5, 0.4352], ["Ge", "1b", 0.5486, 0.5, 0.6893], ["Ge", "1b", 0.7887, 0.5, 0.1194], ["Ge", "1b", 0.7979, 0.5, 0.2482], ["Ge", "1b", 0.7987, 0.5, 0.5008], ["Ge", "1b", 0.799, 0.5, 0.7548], ["Si", "1a", 0.0397, 0, 0.3711], ["Si", "1a", 0.049, 0, 0.5002], ["Si", "1a", 0.0488, 0, 0.2471], ["Si", "1a", 0.0486, 0, 0.7553], ["Si", "1a", 0.2782, 0, 0.9469], ["Si", "1a", 0.2884, 0, 0.184], ["Si", "1a", 0.2908, 0, 0.0526], ["Si", "1a", 0.2966, 0, 0.3097], ["Si", "1a", 0.2981, 0, 0.5622], ["Si", "1a", 0.2985, 0, 0.8171], ["Si", "1b", 0.5392, 0.5, 0.5632], ["Si", "1b", 0.5398, 0.5, 0.3107], ["Si", "1b", 0.5352, 0.5, 0.0566], ["Si", "1b", 0.5397, 0.5, 0.8172], ["Si", "1b", 0.7886, 0.5, 0.6249], ["Si", "1b", 0.7898, 0.5, 0.8785], ["Si", "1b", 0.7972, 0.5, 0.3715], ["P", "1b", 0.7979, 0.5, 0.0002]], "relaxed_in": "r²SCAN", "starting_structure": "a calculated one from the Open Quantum Materials Database"}, "ground_state": {"method": "r²SCAN", "program": "our DFT code", "energy_above_hull_meV_per_atom": 59, "magnetic_order": "none"}, "run_times": {"this_property": ["Our DFT code, r²SCAN single point with Bader charges (32 atoms, 140 k-points): 72 s on 16 vCPUs (AMD EPYC)."]}}